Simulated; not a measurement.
{"formula": "Ba2ZnWO6", "space_group": "Fm-3m", "property": "an insulator's quasiparticle gap, as photoemission measures it", "method": {"name": "a repeat of G₀W₀, starting from the crystal as relaxed in r²SCAN", "program": "VASP 6.6.1", "settings": {"start": "r²SCAN"}, "as_run": ["G₀W₀ was repeated only on a coarser k-mesh and with the smaller bases, with no estimate of the repeat's own error. The corrections for finer meshes and for the largest basis are our DFT code's in both results, and are unchecked."], "by_quantity": ["band gap, least direct gap: G₀W₀ from r²SCAN"], "the_first_calculation_in_general": "One step of many-body perturbation theory corrects a starting functional's band edges for screened exchange and correlation. Excitons, phonons and spin–orbit coupling, which usually lower absorption edges, are left out. Started from r²SCAN it averaged 0.1 eV above 24 simple solids' measured gaps, and started from HSE06 0.3, scattering by 0.2. From r²SCAN, shallow filled d levels left gaps too narrow, by 1.4 eV in CuCl and 0.5 in ZnO, probably partly because our basis is incomplete. Our DFT code calculates the quasiparticle levels. Our own scripts extrapolate them in plane waves and k-points, interpolate the corrections onto the crystal's denser bands, and for heavy atoms may estimate spin–orbit coupling from its effect in r²SCAN."}, "notes": ["VASP repeated G₀W₀ from r²SCAN on the ground state's structure, with its own PAW files, on 16 k-points. VASP also repeated the runs that extrapolate the basis, up to a cutoff of 260 eV in the screening, on a coarse mesh. The corrections for finer meshes and higher cutoffs are our DFT code's."], "caution": "Some of these results are doubtful; see the notes after them.", "structure": {"cell": {"a": 8.126}, "sites": [["Ba", "8c", 0.25, 0.25, 0.25], ["Zn", "4a", 0, 0, 0], ["W", "4b", 0.5, 0.5, 0.5], ["O", "24e", 0.2627, 0, 0]], "relaxed_in": "r²SCAN", "starting_structure": "a calculated one from the Materials Project"}, "values": {"band_gap_by_G₀W₀_from_r²SCAN_in_eV": 4.87, "least_direct_gap_by_G₀W₀_from_r²SCAN_in_eV": 4.93, "excess_of_the_least_direct_gap_over_the_band_gap_by_G₀W₀_from_r²SCAN_in_eV": 0.06}, "notes_on_the_results": {"notes": ["Band gap by G₀W₀: 4.87 eV with VASP's runs in place of those of our DFT code, against 4.80 from our DFT code alone. The least direct gap is 4.93 eV, against 4.85.", "G₀W₀ was repeated only on a coarser k-mesh and with the smaller bases, with no estimate of the repeat's own error. The corrections for finer meshes and for the largest basis are our DFT code's in both results, and are unchecked."]}, "run_times": {"this_calculation": ["VASP, G₀W₀@r²SCAN quasiparticle energies with their ground state, 4 runs (10 atoms): from 79 s (4 k-points, 352 bands, 100 eV screening cutoff) to 5.0 min (4 k-points, 1,328 bands, 260 eV screening cutoff) on 16 vCPUs, summing to 12 min."]}}